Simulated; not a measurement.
{"material": "an amorphous solid of 30.0% CaO, 10.0% Al₂O₃, 60.0% SiO₂ by moles", "nominal_atomic_percent": {"Al": 6.9, "Ca": 10.34, "O": 62.07, "Si": 20.69}, "how_its_cells_were_made": "The learned potential PET-MAD-S 1.6 cooled 6 melts of about 100 atoms (starting temperature 3700 to 4500 K) at 82 to 98 K/ps, with its pressure corrected to DFT's, to 45% of their starting temperature, and then to 300 K in a few ps. VASP, in r²SCAN+rVV10 without spin, then relaxed each glass's atoms and volume at 0 K. Springs kept the hot anions from pairing. So fast a quench leaves more disorder than a real glass has, and the composition may really crystallise or unmix.", "cell": "Number 4 of 6. One cell's values scatter about the glass's.", "atoms_in_the_cell": {"Al": 8, "Ca": 10, "O": 62, "Si": 20}, "structure": {"method": "A learned potential's quench, last relaxed in r²SCAN+rVV10 by our DFT code.", "cubic_cell_side_angstrom": 10.933, "positions_angstrom": {"Al": [[5.29, 10.33, 3.16], [10.83, 0.87, 8.81], [6.04, 6.11, 10.19], [9.94, 2.16, 0.56], [7.91, 5.08, 1.37], [3.85, 5.56, 1.29], [10.02, 10.03, 1.42], [8.91, 7.38, 2.79]], "Ca": [[8.1, 5.51, 4.93], [4.61, 8.91, 10.26], [2.49, 2.46, 6.96], [6.89, 10.85, 7.32], [5.45, 2.65, 5.78], [3.73, 8.76, 5.7], [10.79, 4.43, 8.4], [3.3, 5.4, 8.77], [6.91, 0.41, 0.66], [2.08, 3.56, 2.56]], "O": [[9.82, 7.76, 4.2], [2.12, 0.19, 5.55], [5.58, 0.06, 9.62], [7.04, 4.05, 6.41], [9.23, 0.57, 0.87], [10.8, 8.47, 8.23], [5.0, 1.69, 7.68], [2.13, 8.49, 9.64], [10.86, 9.8, 5.54], [1.45, 8.08, 3.97], [0.27, 1.14, 7.1], [9.42, 10.74, 8.69], [2.78, 10.16, 0.45], [8.86, 8.64, 1.54], [1.37, 0.1, 9.33], [9.25, 5.82, 2.17], [9.89, 5.47, 6.33], [8.62, 1.84, 3.31], [2.5, 1.85, 0.71], [8.14, 8.87, 7.58], [6.95, 10.82, 3.05], [4.42, 0.1, 4.54], [0.93, 3.84, 6.46], [0.21, 9.54, 0.23], [10.49, 2.26, 9.83], [2.4, 5.97, 2.34], [6.03, 2.27, 3.44], [0.04, 1.34, 4.48], [3.06, 2.43, 4.59], [2.24, 3.17, 9.05], [4.0, 4.71, 6.66], [7.36, 6.48, 7.14], [8.81, 8.47, 9.97], [8.69, 3.47, 0.41], [5.78, 5.08, 8.7], [4.7, 0.26, 1.69], [8.22, 4.4, 8.82], [4.44, 3.87, 1.91], [6.23, 7.63, 9.17], [4.47, 2.5, 10.22], [2.37, 7.94, 7.16], [2.4, 0.51, 2.86], [5.72, 8.87, 6.91], [6.6, 4.52, 0.07], [0.87, 5.38, 4.26], [5.05, 6.37, 2.39], [5.55, 6.62, 5.09], [7.43, 6.67, 0.39], [4.9, 4.33, 4.35], [4.4, 6.44, 10.74], [7.17, 1.08, 5.48], [3.15, 6.45, 4.82], [9.97, 3.72, 4.46], [4.97, 8.69, 3.56], [7.31, 7.33, 3.46], [10.81, 2.6, 2.11], [6.94, 2.18, 9.64], [1.17, 6.18, 8.76], [2.73, 4.41, 0.27], [10.75, 9.93, 2.96], [7.05, 4.49, 2.79], [6.55, 9.17, 0.51]], "Si": [[5.62, 3.8, 2.98], [1.52, 9.82, 10.35], [10.11, 2.37, 3.58], [4.36, 5.49, 5.33], [7.26, 1.24, 3.9], [3.01, 0.87, 4.34], [5.37, 1.6, 9.23], [6.78, 7.92, 7.66], [7.83, 8.25, 0.29], [7.59, 3.59, 10.12], [3.12, 0.49, 1.4], [1.34, 7.72, 8.35], [1.91, 6.52, 3.78], [10.93, 4.65, 5.46], [5.71, 7.25, 3.52], [9.39, 9.13, 8.62], [0.48, 0.38, 5.71], [7.05, 4.96, 7.71], [0.01, 8.89, 4.16], [2.93, 2.98, 10.48]]}}, "density": {"method": "The volume that VASP's r²SCAN+rVV10 gave after the learned potential's quench.", "known_error": "It was 4% from the measured density (root mean square) in 45 oxide glasses and dense films.", "g_per_cm3": 2.76}, "thermal_conductivity": {"method": "Calculated by the harmonic theory of Allen and Feldman, in r²SCAN+rVV10 without spin, by our plane-wave PAW DFT code. That relaxed the cell's atoms again at its volume, to 0.003 eV/Å, and found its force constants by perturbation theory, at 500 eV and Γ. They were interpolated to 4×4×4 wavevectors, with the long-ranged forces of the Born charges. A mode's diffusivity sums its couplings to the others by the heat flux, and we gave that sum's delta function a Gaussian's standard deviation of 1.4 meV, which is four spacings of the lower half of the modes. The modes have Bose–Einstein statistics, and the structure is frozen at every temperature. Anharmonicity, the long free paths of sound waves, any electrons' heat and a film's interfaces are left out.", "known_error": "It usually reads low, and it failed its check on films. For about 55 bulk oxide glasses at room temperature, it gave a median 0.8 of the measured value, and 0.65 to 1.1 for eight in ten. About a quarter of those were measured as diffusivities, which we multiplied by our own heat capacities. For 19 oxide and nitride films the median was 0.8 too, but that range was 0.5 to 1.6, and it predicted the changes between one laboratory's films no better than assuming none. In–Zn and In–Ga–Zn oxides read 0.45 to 0.75, and no oxide of Hf or Zr could be checked. Other temperatures are nearly unchecked, and the cold values can be much lower still, as Si₃N₄'s was at 100 K.", "at_300_k_w_per_m_k": 0.888, "along_x_y_and_z_at_300_k_w_per_m_k": [0.83, 0.931, 0.902], "by_temperature_w_per_m_k": {"100 K": 0.453, "150 K": 0.628, "200 K": 0.745, "250 K": 0.828, "300 K": 0.888, "400 K": 0.969, "500 K": 1.02, "600 K": 1.05}}, "dielectric_response": {"method": "Perturbation theory in r²SCAN+rVV10 by our DFT code, on a shifted 2×2×2 mesh, with the ions' part from the harmonic modes at Γ. One soft mode can dominate that part in a cell.", "known_error": "These weren't themselves checked against measurements. In 356 oxide cells both constants were a median 2% above those of a method in VASP, whose static constant erred by about 25% against measured oxides. That one was 1.6 to 1.8 times too high for five of nine films with much La or Zr, and only 0.4 to 0.6 of the four highest measured constants, those of Nb₂O₅, SrTa₂O₆, LaLuO₃ and a bismuth borate.", "electronic_dielectric_constant": 2.58, "static_dielectric_constant": 7.77, "mean_born_charges_e": {"Al": 2.7, "Ca": 2.37, "O": -1.74, "Si": 3.14}}, "run_times": ["r²SCAN+rVV10 relaxation, perturbation theory with a field and Allen–Feldman sums in our DFT code (100 atoms): 387 s on 16 vCPUs (AMD EPYC)."]}